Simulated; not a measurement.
{"formula": "Zr5In3", "space_group": "Cmmm", "property": "electric field gradients and quadrupole couplings", "method": {"name": "r²SCAN", "program": "dft", "known_error": "In our tests on 74 crystals, 83 quadrupole couplings of various elements lay typically 10% from the measured ones, and within 25% four times in five, though small ones can be far off."}, "notes": ["The gradients are for atoms at rest. Vzz is the tensor's principal value of largest size. A coupling is the size of eQVzz/h, for the isotope's tabulated quadrupole moment Q (Stone, IAEA, INDC(NDS)-0833, 2021). A site's number counts its element's sites in the structure's order.", "Spin–orbit coupling is left out, which can move the gradients at and beside In. In our tests it moved some heavy elements' by next to nothing, and Bi's in Bi₂Se₃ by over half."], "caution": "Some of these results are doubtful; see the notes after them.", "values": {"sites": {"Zr1": {"Vzz_1e21_V_per_m2": -1.49, "asymmetry": 0.1, "isotope": "91Zr", "quadrupole_coupling_size_MHz": 6.32, "highest_NQR_line_MHz": 1.89}, "Zr2": {"Vzz_1e21_V_per_m2": 3.2, "asymmetry": 0.04, "isotope": "91Zr", "quadrupole_coupling_size_MHz": 13.6, "highest_NQR_line_MHz": 4.09}, "Zr3": {"Vzz_1e21_V_per_m2": 2.95, "asymmetry": 0.8, "isotope": "91Zr", "quadrupole_coupling_size_MHz": 12.6, "highest_NQR_line_MHz": 3.43}, "In1": {"Vzz_1e21_V_per_m2": -15.9, "asymmetry": 0.11, "Vzz_axis": "along b", "isotope": "115In", "quadrupole_coupling_size_MHz": 298, "highest_NQR_line_MHz": 49.5}, "In2": {"Vzz_1e21_V_per_m2": -6.58, "asymmetry": 0.16, "Vzz_axis": "along b", "isotope": "115In", "quadrupole_coupling_size_MHz": 123, "highest_NQR_line_MHz": 20.4}}}, "structure": {"cell": {"a": 8.919, "b": 8.935, "c": 4.471}, "sites": [["Zr", "2a", 0, 0, 0], ["Zr", "4e", 0.25, 0.25, 0], ["Zr", "4j", 0, 0.2407, 0.5], ["In", "2b", 0.5, 0, 0], ["In", "4h", 0.2497, 0, 0.5]], "relaxed_in": "r²SCAN", "starting_structure": "a calculated one from the Alexandria database"}, "ground_state": {"method": "r²SCAN", "program": "dft", "energy_above_hull_meV_per_atom": 58, "magnetic_order": "none"}, "notes_on_the_results": {"notes": ["By Löwdin's projections, In1's p orbital along the axis of Vzz holds 0.95 electrons, and the two across it 0.69 each on average; In2's p orbital along the axis of Vzz holds 0.93 electrons, and the two across it 0.81 each on average. These counts move charge from anions to cations, so they compare only between sites with like neighbours, and to about 0.03 electron. In our tests such counts followed large changes of a gradient, but not always those of about 10%.", "At Zr1, Zr2 and Zr3, a coarser mesh of k-points may change the gradient by up to a quarter, or by 0.04 × 10²¹ V/m² where it is small.", "Where the asymmetry is near 1, Vzz's sign and axis say little.", "The remaining notes are on the crystal's structure and ground state.", "The crystal lies 58 meV per atom above another structure of this formula, one built by analogy with a form of Zr₅Al₃, in space group I4/mcm."]}, "run_times": {"this_property": ["r²SCAN single point with electric field gradients, 2 runs (8 atoms): 9 s (1,000 k-points) and 18 s (2,106 k-points) on 16 vCPUs (AMD EPYC).", "r²SCAN single point (8 atoms, 512 k-points): 24 s on 4 vCPUs (AMD EPYC).", "Together these used 8.8 vCPU-minutes."]}}